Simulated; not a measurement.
{"series": "on β-Si₃N₄(0001) with 6.0 NH₂ and 6.0 NH per nm²: FeL₂ binds at N–H and loses L as HL", "what_changes": "the ligand L", "about": "These values are gathered from the members' own records, and the series may have further members that aren't given here. A pair of members is compared in the methods that have both. The methods disagree on it if two put it in opposite orders, each by more than any stated margin, and it's otherwise too close to tell if one is within that margin. Signs are counted likewise. A percentage is null where the mean size is within the margin. Agreement between methods doesn't show that they're right.", "quantities": [{"quantity": "the barrier from the lowest earlier minimum on the surface to the saddle, in eV", "methods_and_checks": ["Plane-wave PAW DFT on slabs in the DFT code, with no zero-point terms. A learned potential proposed the structures, r²SCAN+rVV10 converged them, and any other method is a single point on those. This sort of step missed our check against measurements. Against 4 measured apparent activation energies, of silanes with silica's OH and of water with Al–CH₃, with zero-point terms added, r²SCAN+rVV10 was off by 0.27 eV on average (31% of their mean size), and too low in 2. On the same structures the error was 0.26 eV (30%) in HSE06-D3(BJ), 0.28 eV (33%) in rev-vdW-DF2, 0.48 eV (56%) in RPBE. Of 5 differences over 0.3 eV between those cases, r²SCAN+rVV10 had the right sign in 3, and was off by 0.45 eV (55%) on average. One reference was measured in supercritical CO₂, and one is our slope through two measured rates. No barrier of a metal precursor, or on a nitride, was checked. As a rough test of energies, one molecule's ligand exchanges in r²SCAN+rVV10 released this share of a whole cycle's measured heat, which includes the film's condensation: 72% for Al₂O₃. RPBE has no dispersion term, so can put a state that dispersion binds, as it does a large adsorbed molecule, far too high. The methods' agreement is therefore also counted without it."], "members": [{"member": "Cp", "note": "Its own record lists a doubt. The program warned of one of its states in rev-vdW-DF2 and RPBE.", "r²SCAN+rVV10": 2.85, "HSE06-D3(BJ)": 2.62, "rev-vdW-DF2": 3.21, "RPBE": 3.75, "ωB97M-V": 2.8}, {"member": "iPr-amd", "r²SCAN+rVV10": 0.59, "HSE06-D3(BJ)": 0.55, "rev-vdW-DF2": 0.82, "RPBE": 2.09, "ωB97M-V": 0.52}], "agreement": {"margin": 0.03, "all methods but RPBE": {"on_each_member's_sign": {"agree": 2, "disagree": 0}, "on_each_pair's_order": {"agree": 1, "disagree": 0}}, "all methods": {"on_each_member's_sign": {"agree": 2, "disagree": 0}, "on_each_pair's_order": {"agree": 1, "disagree": 0}}, "HSE06-D3(BJ) against r²SCAN+rVV10": {"on_each_member's_sign": {"agree": 2, "disagree": 0}, "on_each_pair's_order": {"agree": 1, "disagree": 0}, "mean_difference": -0.135, "mean_absolute_difference_as_percent_of_the_mean_size": 7.8, "mean_absolute_difference_in_changes_between_members_as_percent_of_their_mean_size": 8.4}, "rev-vdW-DF2 against r²SCAN+rVV10": {"on_each_member's_sign": {"agree": 2, "disagree": 0}, "on_each_pair's_order": {"agree": 1, "disagree": 0}, "mean_difference": 0.295, "mean_absolute_difference_as_percent_of_the_mean_size": 17.2, "mean_absolute_difference_in_changes_between_members_as_percent_of_their_mean_size": 5.8}, "ωB97M-V against r²SCAN+rVV10": {"on_each_member's_sign": {"agree": 2, "disagree": 0}, "on_each_pair's_order": {"agree": 1, "disagree": 0}, "mean_difference": -0.06, "mean_absolute_difference_as_percent_of_the_mean_size": 3.5, "mean_absolute_difference_in_changes_between_members_as_percent_of_their_mean_size": 0.9}, "RPBE against r²SCAN+rVV10": {"on_each_member's_sign": {"agree": 2, "disagree": 0}, "on_each_pair's_order": {"agree": 1, "disagree": 0}, "mean_difference": 1.2, "mean_absolute_difference_as_percent_of_the_mean_size": 69.8, "mean_absolute_difference_in_changes_between_members_as_percent_of_their_mean_size": 26.5}}}, {"quantity": "the largest rise on the whole way from the reactants to the products, any desorption included, in eV", "methods_and_checks": ["Plane-wave PAW DFT on slabs in the DFT code, with no zero-point terms. A learned potential proposed the structures, r²SCAN+rVV10 converged them, and any other method is a single point on those. This sort of step missed our check against measurements. Against 4 measured apparent activation energies, of silanes with silica's OH and of water with Al–CH₃, with zero-point terms added, r²SCAN+rVV10 was off by 0.27 eV on average (31% of their mean size), and too low in 2. On the same structures the error was 0.26 eV (30%) in HSE06-D3(BJ), 0.28 eV (33%) in rev-vdW-DF2, 0.48 eV (56%) in RPBE. Of 5 differences over 0.3 eV between those cases, r²SCAN+rVV10 had the right sign in 3, and was off by 0.45 eV (55%) on average. One reference was measured in supercritical CO₂, and one is our slope through two measured rates. No barrier of a metal precursor, or on a nitride, was checked. As a rough test of energies, one molecule's ligand exchanges in r²SCAN+rVV10 released this share of a whole cycle's measured heat, which includes the film's condensation: 72% for Al₂O₃. RPBE has no dispersion term, so can put a state that dispersion binds, as it does a large adsorbed molecule, far too high. The methods' agreement is therefore also counted without it."], "members": [{"member": "Cp", "note": "Its own record lists a doubt. The program warned of one of its states in rev-vdW-DF2 and RPBE.", "r²SCAN+rVV10": 2.85, "HSE06-D3(BJ)": 2.62, "rev-vdW-DF2": 3.21, "RPBE": 3.99, "ωB97M-V": 2.8}, {"member": "iPr-amd", "r²SCAN+rVV10": 1.24, "HSE06-D3(BJ)": 1.19, "rev-vdW-DF2": 1.27, "RPBE": 2.65, "ωB97M-V": 1.25}], "agreement": {"margin": 0.03, "all methods but RPBE": {"on_each_member's_sign": {"agree": 2, "disagree": 0}, "on_each_pair's_order": {"agree": 1, "disagree": 0}}, "all methods": {"on_each_member's_sign": {"agree": 2, "disagree": 0}, "on_each_pair's_order": {"agree": 1, "disagree": 0}}, "HSE06-D3(BJ) against r²SCAN+rVV10": {"on_each_member's_sign": {"agree": 2, "disagree": 0}, "on_each_pair's_order": {"agree": 1, "disagree": 0}, "mean_difference": -0.14, "mean_absolute_difference_as_percent_of_the_mean_size": 6.8, "mean_absolute_difference_in_changes_between_members_as_percent_of_their_mean_size": 11.2}, "rev-vdW-DF2 against r²SCAN+rVV10": {"on_each_member's_sign": {"agree": 2, "disagree": 0}, "on_each_pair's_order": {"agree": 1, "disagree": 0}, "mean_difference": 0.195, "mean_absolute_difference_as_percent_of_the_mean_size": 9.5, "mean_absolute_difference_in_changes_between_members_as_percent_of_their_mean_size": 20.5}, "ωB97M-V against r²SCAN+rVV10": {"on_each_member's_sign": {"agree": 2, "disagree": 0}, "on_each_pair's_order": {"agree": 1, "disagree": 0}, "mean_difference": -0.02, "mean_absolute_difference_as_percent_of_the_mean_size": 1.5, "mean_absolute_difference_in_changes_between_members_as_percent_of_their_mean_size": 3.7}, "RPBE against r²SCAN+rVV10": {"on_each_member's_sign": {"agree": 2, "disagree": 0}, "on_each_pair's_order": {"agree": 1, "disagree": 0}, "mean_difference": 1.27, "mean_absolute_difference_as_percent_of_the_mean_size": 62.3, "mean_absolute_difference_in_changes_between_members_as_percent_of_their_mean_size": 16.8}}}, {"quantity": "the saddle's energy from the gas, in eV", "methods_and_checks": ["Plane-wave PAW DFT on slabs in the DFT code, with no zero-point terms. A learned potential proposed the structures, r²SCAN+rVV10 converged them, and any other method is a single point on those. This sort of step missed our check against measurements. Against 4 measured apparent activation energies, of silanes with silica's OH and of water with Al–CH₃, with zero-point terms added, r²SCAN+rVV10 was off by 0.27 eV on average (31% of their mean size), and too low in 2. On the same structures the error was 0.26 eV (30%) in HSE06-D3(BJ), 0.28 eV (33%) in rev-vdW-DF2, 0.48 eV (56%) in RPBE. Of 5 differences over 0.3 eV between those cases, r²SCAN+rVV10 had the right sign in 3, and was off by 0.45 eV (55%) on average. One reference was measured in supercritical CO₂, and one is our slope through two measured rates. No barrier of a metal precursor, or on a nitride, was checked. As a rough test of energies, one molecule's ligand exchanges in r²SCAN+rVV10 released this share of a whole cycle's measured heat, which includes the film's condensation: 72% for Al₂O₃. RPBE has no dispersion term, so can put a state that dispersion binds, as it does a large adsorbed molecule, far too high. The methods' agreement is therefore also counted without it."], "members": [{"member": "Cp", "note": "Its own record lists a doubt. The program warned of one of its states in rev-vdW-DF2 and RPBE.", "r²SCAN+rVV10": 2.31, "HSE06-D3(BJ)": 2.05, "rev-vdW-DF2": 2.75, "RPBE": 3.99, "ωB97M-V": 2.23}, {"member": "iPr-amd", "r²SCAN+rVV10": -0.36, "HSE06-D3(BJ)": -0.47, "rev-vdW-DF2": 0.0, "RPBE": 2.65, "ωB97M-V": -0.54}], "agreement": {"margin": 0.03, "all methods but RPBE": {"on_each_member's_sign": {"agree": 1, "disagree": 0, "too_close_to_tell": 1}, "on_each_pair's_order": {"agree": 1, "disagree": 0}}, "all methods": {"on_each_member's_sign": {"agree": 1, "disagree": 1}, "on_each_pair's_order": {"agree": 1, "disagree": 0}}, "HSE06-D3(BJ) against r²SCAN+rVV10": {"on_each_member's_sign": {"agree": 2, "disagree": 0}, "on_each_pair's_order": {"agree": 1, "disagree": 0}, "mean_difference": -0.185, "mean_absolute_difference_as_percent_of_the_mean_size": 13.9, "mean_absolute_difference_in_changes_between_members_as_percent_of_their_mean_size": 5.6}, "rev-vdW-DF2 against r²SCAN+rVV10": {"on_each_member's_sign": {"agree": 1, "disagree": 0, "too_close_to_tell": 1}, "on_each_pair's_order": {"agree": 1, "disagree": 0}, "mean_difference": 0.4, "mean_absolute_difference_as_percent_of_the_mean_size": 30.0, "mean_absolute_difference_in_changes_between_members_as_percent_of_their_mean_size": 3.0}, "ωB97M-V against r²SCAN+rVV10": {"on_each_member's_sign": {"agree": 2, "disagree": 0}, "on_each_pair's_order": {"agree": 1, "disagree": 0}, "mean_difference": -0.13, "mean_absolute_difference_as_percent_of_the_mean_size": 9.7, "mean_absolute_difference_in_changes_between_members_as_percent_of_their_mean_size": 3.7}, "RPBE against r²SCAN+rVV10": {"on_each_member's_sign": {"agree": 1, "disagree": 1}, "on_each_pair's_order": {"agree": 1, "disagree": 0}, "mean_difference": 2.34, "mean_absolute_difference_as_percent_of_the_mean_size": 175.7, "mean_absolute_difference_in_changes_between_members_as_percent_of_their_mean_size": 49.8}}}, {"quantity": "the adsorption energy, in eV", "methods_and_checks": ["Plane-wave PAW DFT on slabs in the DFT code, with no zero-point terms. A learned potential proposed the structures, r²SCAN+rVV10 converged them, and any other method is a single point on those. This sort of step missed our check against measurements. Against 4 measured apparent activation energies, of silanes with silica's OH and of water with Al–CH₃, with zero-point terms added, r²SCAN+rVV10 was off by 0.27 eV on average (31% of their mean size), and too low in 2. On the same structures the error was 0.26 eV (30%) in HSE06-D3(BJ), 0.28 eV (33%) in rev-vdW-DF2, 0.48 eV (56%) in RPBE. Of 5 differences over 0.3 eV between those cases, r²SCAN+rVV10 had the right sign in 3, and was off by 0.45 eV (55%) on average. One reference was measured in supercritical CO₂, and one is our slope through two measured rates. No barrier of a metal precursor, or on a nitride, was checked. As a rough test of energies, one molecule's ligand exchanges in r²SCAN+rVV10 released this share of a whole cycle's measured heat, which includes the film's condensation: 72% for Al₂O₃. RPBE has no dispersion term, so can put a state that dispersion binds, as it does a large adsorbed molecule, far too high. The methods' agreement is therefore also counted without it."], "members": [{"member": "Cp", "note": "Its own record lists a doubt.", "r²SCAN+rVV10": -0.54, "HSE06-D3(BJ)": -0.57, "rev-vdW-DF2": -0.46, "RPBE": 0.24, "ωB97M-V": -0.57}, {"member": "iPr-amd", "r²SCAN+rVV10": -0.95, "HSE06-D3(BJ)": -1.03, "rev-vdW-DF2": -0.81, "RPBE": 0.56, "ωB97M-V": -1.06}], "agreement": {"margin": 0.03, "all methods but RPBE": {"on_each_member's_sign": {"agree": 2, "disagree": 0}, "on_each_pair's_order": {"agree": 1, "disagree": 0}}, "all methods": {"on_each_member's_sign": {"agree": 0, "disagree": 2}, "on_each_pair's_order": {"agree": 0, "disagree": 1}}, "HSE06-D3(BJ) against r²SCAN+rVV10": {"on_each_member's_sign": {"agree": 2, "disagree": 0}, "on_each_pair's_order": {"agree": 1, "disagree": 0}, "mean_difference": -0.055, "mean_absolute_difference_as_percent_of_the_mean_size": 7.4, "mean_absolute_difference_in_changes_between_members_as_percent_of_their_mean_size": 12.2}, "rev-vdW-DF2 against r²SCAN+rVV10": {"on_each_member's_sign": {"agree": 2, "disagree": 0}, "on_each_pair's_order": {"agree": 1, "disagree": 0}, "mean_difference": 0.11, "mean_absolute_difference_as_percent_of_the_mean_size": 14.8, "mean_absolute_difference_in_changes_between_members_as_percent_of_their_mean_size": 14.6}, "ωB97M-V against r²SCAN+rVV10": {"on_each_member's_sign": {"agree": 2, "disagree": 0}, "on_each_pair's_order": {"agree": 1, "disagree": 0}, "mean_difference": -0.07, "mean_absolute_difference_as_percent_of_the_mean_size": 9.4, "mean_absolute_difference_in_changes_between_members_as_percent_of_their_mean_size": 19.5}, "RPBE against r²SCAN+rVV10": {"on_each_member's_sign": {"agree": 0, "disagree": 2}, "on_each_pair's_order": {"agree": 0, "disagree": 1}, "mean_difference": 1.15, "mean_absolute_difference_as_percent_of_the_mean_size": 153.7, "mean_absolute_difference_in_changes_between_members_as_percent_of_their_mean_size": 178.0}}}, {"quantity": "the reaction energy, in eV", "methods_and_checks": ["Plane-wave PAW DFT on slabs in the DFT code, with no zero-point terms. A learned potential proposed the structures, r²SCAN+rVV10 converged them, and any other method is a single point on those. This sort of step missed our check against measurements. Against 4 measured apparent activation energies, of silanes with silica's OH and of water with Al–CH₃, with zero-point terms added, r²SCAN+rVV10 was off by 0.27 eV on average (31% of their mean size), and too low in 2. On the same structures the error was 0.26 eV (30%) in HSE06-D3(BJ), 0.28 eV (33%) in rev-vdW-DF2, 0.48 eV (56%) in RPBE. Of 5 differences over 0.3 eV between those cases, r²SCAN+rVV10 had the right sign in 3, and was off by 0.45 eV (55%) on average. One reference was measured in supercritical CO₂, and one is our slope through two measured rates. No barrier of a metal precursor, or on a nitride, was checked. As a rough test of energies, one molecule's ligand exchanges in r²SCAN+rVV10 released this share of a whole cycle's measured heat, which includes the film's condensation: 72% for Al₂O₃. RPBE has no dispersion term, so can put a state that dispersion binds, as it does a large adsorbed molecule, far too high. The methods' agreement is therefore also counted without it."], "members": [{"member": "Cp", "note": "Its own record lists a doubt. In RPBE another of its products lies lower.", "r²SCAN+rVV10": 1.46, "HSE06-D3(BJ)": 0.46, "rev-vdW-DF2": 2.36, "RPBE": 2.46, "ωB97M-V": 0.83}, {"member": "iPr-amd", "note": "In RPBE another of its products lies lower.", "r²SCAN+rVV10": -0.04, "HSE06-D3(BJ)": -0.24, "rev-vdW-DF2": 0.23, "RPBE": 1.21, "ωB97M-V": -0.19}], "agreement": {"margin": 0.03, "all methods but RPBE": {"on_each_member's_sign": {"agree": 1, "disagree": 1}, "on_each_pair's_order": {"agree": 1, "disagree": 0}}, "all methods": {"on_each_member's_sign": {"agree": 1, "disagree": 1}, "on_each_pair's_order": {"agree": 1, "disagree": 0}}, "HSE06-D3(BJ) against r²SCAN+rVV10": {"on_each_member's_sign": {"agree": 2, "disagree": 0}, "on_each_pair's_order": {"agree": 1, "disagree": 0}, "mean_difference": -0.6, "mean_absolute_difference_as_percent_of_the_mean_size": 80.0, "mean_absolute_difference_in_changes_between_members_as_percent_of_their_mean_size": 53.3}, "rev-vdW-DF2 against r²SCAN+rVV10": {"on_each_member's_sign": {"agree": 1, "disagree": 1}, "on_each_pair's_order": {"agree": 1, "disagree": 0}, "mean_difference": 0.585, "mean_absolute_difference_as_percent_of_the_mean_size": 78.0, "mean_absolute_difference_in_changes_between_members_as_percent_of_their_mean_size": 42.0}, "ωB97M-V against r²SCAN+rVV10": {"on_each_member's_sign": {"agree": 2, "disagree": 0}, "on_each_pair's_order": {"agree": 1, "disagree": 0}, "mean_difference": -0.39, "mean_absolute_difference_as_percent_of_the_mean_size": 52.0, "mean_absolute_difference_in_changes_between_members_as_percent_of_their_mean_size": 32.0}, "RPBE against r²SCAN+rVV10": {"on_each_member's_sign": {"agree": 1, "disagree": 1}, "on_each_pair's_order": {"agree": 1, "disagree": 0}, "mean_difference": 1.12, "mean_absolute_difference_as_percent_of_the_mean_size": 150.0, "mean_absolute_difference_in_changes_between_members_as_percent_of_their_mean_size": 16.7}}}]}